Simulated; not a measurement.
{"formula": "La3Mg2Sb3O14", "space_group": "R-3m", "property": "dielectric response", "method": {"name": "r²SCAN perturbation theory, at 0 K", "program": "dft", "known_error": "In our tests against measurements, in r²SCAN, electronic permittivities of main-group and closed-shell compounds were typically 4% too high (65 crystals)."}, "notes": ["The indices and the reflectance, at normal incidence, hold well below the gap and above the vibrations, and the polarisability is by Clausius and Mossotti's relation. A single permittivity is a mean over directions, and the single index and the reflectance follow from the mean electronic permittivity. The principal indices are listed lowest first, and the birefringence is their spread.", "Tensors have x along a and y in the plane of a and b, and a Born tensor is that of the atom at its site's listed position, with a row for each direction of the field. An element's sites are numbered in the structure's order.", "The listed frequencies are harmonic, at Γ and transverse, with each degenerate set given once, and a negative one is imaginary. Stability away from Γ wasn't calculated.", "The values leave out spin–orbit coupling.", "The remaining notes are on the crystal's structure and ground state.", "The gap in r²SCAN is typically 20 to 30% too narrow, by our tests."], "caution": "Some of these results are doubtful; see the notes after them.", "structure": {"cell": {"a": 7.497, "c": 17.744}, "sites": [["La", "9d", 0.5, 0, 0.5], ["Mg", "3a", 0, 0, 0], ["Mg", "3b", 0, 0, 0.5], ["Sb", "9e", 0.5, 0, 0], ["O", "6c", 0, 0, 0.111], ["O", "18h", 0.1327, 0.8673, 0.687], ["O", "18h", 0.1422, 0.8578, 0.4413]], "relaxed_in": "r²SCAN", "starting_structure": "a calculated one from the Open Quantum Materials Database"}, "values": {"static_permittivity": null, "electronic_permittivity": 3.89, "ionic_permittivity": null, "refractive_index": 1.97, "principal_refractive_indices": [1.973, 1.974, 1.974], "birefringence": 0.001, "reflectance_below_the_gap": 0.107, "electronic_polarisability_Å3_per_formula_unit": 33.8, "static_permittivity_tensor": null, "electronic_permittivity_tensor": [[3.9, 0, 0], [0, 3.9, 0], [0, 0, 3.89]], "born_charges_e": [{"site": "La", "mean": 4.03, "tensor": [[3.65, 0, 0], [0, 4.43, 0.02], [0, 0.41, 4.01]]}, {"site": "Mg1", "mean": 2.33, "tensor": [[2.33, 0, 0], [0, 2.33, 0], [0, 0, 2.34]]}, {"site": "Mg2", "mean": 2.29, "tensor": [[2.36, 0, 0], [0, 2.36, 0], [0, 0, 2.15]]}, {"site": "Sb", "mean": 4.8, "tensor": [[4.81, 0, 0], [0, 5.09, 1.04], [0, 0.28, 4.49]]}, {"site": "O1", "mean": -2.49, "tensor": [[-2.74, 0, 0], [0, -2.74, 0], [0, 0, -1.98]]}, {"site": "O2", "mean": -2.2, "tensor": [[-1.98, -0.63, -0.12], [-0.63, -2.72, 0.07], [-0.16, 0.09, -1.91]]}, {"site": "O3", "mean": -2.15, "tensor": [[-1.98, -0.06, -0.15], [-0.06, -2.05, 0.09], [-0.15, 0.09, -2.43]]}], "infrared_active_frequencies_cm-1": [-148, 104, 114, 139, 146, 186, 188, 208, 256, 265, 271, 295, 314, 319, 341, 360, 382, 411, 442, 473, 537, 635, 639, 689], "permittivity_that_each_adds": null, "other_optical_frequencies_cm-1": [77, 159, 196, 269, 304, 307, 309, 335, 385, 388, 494, 499, 507, 573, 578, 700, 705, 756], "highest_polar_longitudinal_frequency_cm-1": 734}, "ground_state": {"method": "r²SCAN", "program": "dft", "energy_above_hull_meV_per_atom": 7, "magnetic_order": "none"}, "notes_on_the_results": {"notes": ["The static permittivity is too unsure to count as a result. A vibration at Γ is imaginary, at 148i cm⁻¹, so in r²SCAN the crystal would distort, unless zero-point motion or heat holds it. The ions' response holds only at a minimum. Moving the atoms along the vibration at 148i cm⁻¹ would lower the space group to Cm or C2, or further, depending on how its components are combined. From the electrons and the real vibrations alone, the static permittivity would be 14.0 in the plane of a and b and 11.9 along c, with a mean of 13.3. That leaves out a polar vibration that came out imaginary or at zero, so a real crystal's value may be far higher for a field along that vibration's dipole.", "The lowest optical vibration's kinetic energy is 79% Mg and 16% O, and the highest one's 100% O.", "By site, the lowest vibration's kinetic energy is 79% Mg1 and 15% O2.", "The structure's symmetry forbids piezoelectricity.", "The remaining notes are on the crystal's structure and ground state.", "The crystal lies 7 meV per atom above another structure of this formula, one from our own calculations in space group Cm."]}, "run_times": {"this_property": ["r²SCAN DFPT Γ-point phonons, permittivity and Born charges with their ground state (22 atoms, 50 k-points, further k-points of its own for the field's response): 55 s on 16 vCPUs (AMD EPYC)."]}}